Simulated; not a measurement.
{"formula": "RbLiSO4", "space_group": "P2_1/c", "property": "Bader charges", "method": {"name": "r²SCAN, with Bader's analysis of the density", "program": "our DFT code", "known_error": "In our tests on over 100 crystals, our DFT code's and VASP's mean charges of an element differed by 0.01 e in the median, and by about 0.3 e at most, in perchlorates, where our DFT code's match a calculation with all the electrons."}, "notes": ["A Bader charge is not an oxidation state: in a salt it's usually smaller, and in an alloy it also counts how the atoms share the space.", "Our own script averages the atoms' charges, and gives any maximum of the density on a bond between two like atoms of a non-metal or metalloid to those atoms.", "The remaining notes are on the crystal's structure and ground state.", "The gap in r²SCAN is typically 20 to 30% too narrow, by our tests."], "structure": {"cell": {"a": 9.087, "b": 5.285, "c": 17.506, "beta": 90.08}, "sites": [["Rb", "4e", 0.2303, 0.248, 0.2514], ["Rb", "4e", 0.2694, 0.2383, 0.0013], ["Li", "4e", 0.0867, 0.7439, 0.9085], ["Li", "4e", 0.413, 0.746, 0.6586], ["S", "4e", 0.0799, 0.7456, 0.6015], ["S", "4e", 0.4197, 0.7443, 0.8515], ["O", "4e", 0.044, 0.0816, 0.8741], ["O", "4e", 0.0568, 0.0049, 0.6317], ["O", "4e", 0.0869, 0.7463, 0.0173], ["O", "4e", 0.2192, 0.64, 0.6315], ["O", "4e", 0.2818, 0.6391, 0.8832], ["O", "4e", 0.4098, 0.7484, 0.7674], ["O", "4e", 0.4429, 0.0055, 0.8803], ["O", "4e", 0.4548, 0.0832, 0.6243]], "relaxed_in": "r²SCAN", "starting_structure": "a calculated one from the Materials Project"}, "values": {"mean_charges_e": {"Rb": 0.9, "Li": 0.91, "S": 4.09, "O": -1.47}, "mean_basin_volumes_Å3": {"Rb": 26.3, "Li": 3.0, "S": 3.5, "O": 17.2}}, "ground_state": {"method": "r²SCAN", "program": "our DFT code", "energy_above_hull_meV_per_atom": 0, "magnetic_order": "none"}, "notes_on_the_results": {"notes": ["The basins leave out 3% of the cell, where the density is under 0.001 electrons per bohr³."]}, "run_times": {"this_property": ["Our DFT code, r²SCAN single point with Bader charges (56 atoms, 60 k-points): 32 s on 16 vCPUs (AMD EPYC)."]}}